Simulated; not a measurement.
{"material": "amorphous SiO₂/largely crystalline HfO₂ with an oxide layer of 50% Mg and 50% Th", "family": "dipole layers between amorphous silica and largely crystalline hafnia", "design": {"dopant": "Th", "codopant": "Mg", "share": 50}, "added_cations_1e14_per_cm2": {"Mg": 3.63, "Th": 3.63}, "method": "Learned potentials made this structure. NEP89 quenched the two films, and PET-MAD relaxed them, and then, with every mass set to 25 u, melted the middle of the stack at 5000 K, held it at 3200 K for 4.5 ps, cooled it to 1400 K in 9 ps and then to 100 K, and relaxed it. r²SCAN at 500 eV (PAW, Γ point, dipole correction) then relaxed it for up to 12 steps, towards 0.12 eV/Å. Atoms tagged 0 stayed where the potentials put them, and those tagged 2 moved as one body. The undoped stacks' and crystalline oxides' values were calculated beforehand in the DFT code, with the same PAW files. A threshold shift is the vacuum step of a blank, which is the same stack with a layer of HfO₂, less this stack's.", "check_against_measurements": "This method missed its check: for six elements, differences between mean shifts were 0.32 V off, where 0.25 was allowed and predicting no change gives 0.44. That supports a large change's direction, and not its size. The other quantities are unchecked. No measured shift was compared for Th.", "limits": "There is no silicon channel, gate metal or fixed charge, and the layer was put at the interface by hand. The potentials have no explicit long-range electrostatics. PET-MAD's energies favour large dipoles more than r²SCAN's do, so it probably exaggerates differences between layers. The slab's free faces can set its gap. The melt's height is fixed by an assumed volume for each oxide, which the added thickness mostly repeats.", "note": "This is one small glass. Its step scatters from glass to glass by 0.6 to 1.2 V, depending on the layer, so only the mean of many is a prediction. A state's shares are as the DFT code divides it among the atoms, and another division would give other shares.", "zero_of_the_shifts": "The blank only adds HfO₂ to HfO₂, which should shift nothing, yet its vacuum step lies 0.26 ± 0.05 V from that of the stack with no layer, for an unknown cause. So the zero of these shifts is unsure by about that much, and those from the blank were mostly more negative than the measured ones.", "threshold_shift_of_all_cells_V": {"mean": -0.279, "standard_error": 0.066, "cells": 128, "mean_from_the_stack_with_no_layer": -0.014}, "r2SCAN": {"vacuum_step_hafnia_less_silica_eV": -0.941, "slab_gap_eV": 4.046, "highest_filled_state_shares": {"Si": 0.0, "O": 0.94, "Hf": 0.05, "Th": 0.01, "Mg": 0.0}, "lowest_empty_state_shares": {"Si": 0.0, "O": 0.41, "Hf": 0.5, "Th": 0.09, "Mg": 0.0}, "threshold_shift_V": -0.685, "largest_force_left_eV_per_angstrom": 0.075, "dopants": {"Mg": {"effective_coordination_number": 3.99, "oxygen_bond_angstrom": 2.002, "share_of_its_oxygens_on_Si": 0.87, "share_of_its_oxygens_on_Hf": 0.2}, "Th": {"effective_coordination_number": 6.25, "oxygen_bond_angstrom": 2.38, "share_of_its_oxygens_on_Si": 0.44, "share_of_its_oxygens_on_Hf": 0.64}}, "Si_O_Si_bridges": 40, "oxygens_on_one_Si": 16, "O_O_bonds": 0}, "structure_from_the_learned_potentials": {"cell_angstrom": [10.5, 10.5, 29.0], "elements": "Si Si O O Si O O Si O Si Si Si O O O O Si Si O O O O Si O O O O O Si O Si O O O O O Si O Si O Si O O O O O O O O O Si O Si Si Si Si O Si O O O O O Si Si O O O O O O Si O O O O O O Hf O O O O O Hf O O Hf O Hf O O Hf O O O Hf Hf O Hf Hf O O Hf O O O O Hf Hf O Hf Hf Hf O O O O Hf O O O O O O O Hf O Hf Hf O O Hf O O O O Hf Hf Hf O Hf O O O O Th O O O O Th O Mg Mg O Th O O Mg Mg O Th O", "tags": "10011110111001011101001010100101101010011100011111101000111000010011101011221221211222222111112112122221121222212121111222111111212221212121112211111111111111111111", "positions_angstrom": [[6.238, 4.955, 15.418], [10.06, 7.42, 6.374], [2.42, 7.739, 7.512], [3.283, 8.278, 9.978], [10.458, 3.444, 11.009], [0.68, 3.456, 9.55], [6.625, 3.988, 10.833], [6.4, 3.985, 6.92], [7.668, 4.9, 14.56], [1.159, 3.244, 13.646], [8.743, 3.651, 14.662], [7.18, 6.887, 6.068], [9.618, 8.591, 7.426], [5.387, 3.53, 15.245], [2.889, 2.609, 8.436], [0.476, 9.7, 9.996], [9.361, 6.224, 11.358], [7.304, 4.958, 9.566], [6.654, 5.325, 5.978], [10.276, 7.466, 10.924], [2.307, 5.9, 5.716], [6.117, 7.909, 5.337], [5.249, 5.003, 10.796], [0.992, 3.598, 6.91], [4.048, 4.187, 10.127], [8.722, 7.001, 5.508], [2.633, 7.155, 14.309], [6.251, 1.048, 8.484], [8.091, 9.01, 7.79], [1.593, 8.739, 12.31], [3.432, 8.661, 8.362], [2.598, 0.374, 10.659], [0.955, 2.746, 12.133], [0.709, 1.144, 8.358], [10.268, 3.934, 14.192], [4.889, 4.062, 7.49], [1.619, 8.358, 13.902], [2.571, 5.163, 8.191], [4.986, 8.916, 5.962], [9.626, 9.645, 12.349], [1.591, 0.145, 9.333], [9.066, 2.712, 10.915], [0.806, 8.001, 5.47], [0.138, 6.085, 7.135], [6.625, 2.439, 6.339], [5.627, 0.75, 13.725], [6.682, 0.576, 11.307], [2.129, 9.632, 14.825], [10.356, 4.969, 11.621], [8.603, 5.746, 9.979], [3.68, 9.657, 10.806], [2.778, 10.134, 8.355], [0.205, 8.936, 11.402], [1.266, 2.675, 8.245], [3.678, 4.028, 8.556], [6.469, 0.862, 6.859], [4.291, 9.682, 12.322], [5.884, 10.184, 12.562], [8.041, 7.73, 16.318], [7.447, 4.266, 8.119], [7.717, 10.283, 6.803], [4.834, 8.659, 7.568], [3.55, 8.438, 5.275], [6.488, 0.02, 9.72], [1.484, 5.181, 6.965], [7.299, 7.582, 7.553], [1.546, 2.066, 14.744], [7.697, 9.522, 9.301], [0.188, 7.917, 14.484], [5.354, 0.035, 5.934], [5.06, 9.861, 9.95], [2.321, 7.546, 5.897], [7.504, 4.134, 20.033], [7.704, 0.803, 20.178], [3.812, 4.315, 23.674], [6.257, 7.81, 23.721], [5.452, 6.151, 14.69], [6.577, 6.058, 21.909], [7.694, 0.81, 22.189], [6.92, 9.92, 15.436], [3.856, 6.055, 21.713], [2.051, 4.472, 20.069], [3.118, 4.784, 16.378], [9.11, 9.557, 21.712], [7.694, 4.309, 22.195], [9.064, 7.81, 23.67], [3.811, 0.811, 23.664], [2.445, 7.807, 22.191], [6.252, 0.805, 23.714], [8.186, 4.364, 18.01], [4.611, 2.85, 18.128], [4.19, 1.166, 15.952], [9.257, 8.006, 17.98], [2.306, 2.281, 17.385], [9.058, 0.812, 23.666], [4.988, 8.568, 18.62], [3.274, 2.978, 15.622], [10.358, 6.058, 23.298], [1.464, 5.945, 18.055], [2.445, 4.309, 22.195], [5.11, 9.556, 23.293], [6.576, 2.56, 21.907], [1.33, 9.558, 21.911], [6.243, 8.727, 16.862], [2.574, 4.058, 13.845], [6.256, 4.305, 23.725], [0.011, 7.818, 19.726], [9.104, 2.563, 21.713], [5.108, 6.056, 23.301], [2.442, 0.81, 22.194], [3.855, 2.566, 21.714], [0.389, 5.718, 19.655], [7.697, 7.807, 22.195], [5.861, 2.91, 19.777], [1.326, 6.057, 21.904], [7.972, 2.434, 13.899], [10.421, 0.55, 18.809], [4.867, 4.703, 19.782], [6.298, 9.765, 19.692], [9.062, 4.315, 23.671], [3.858, 9.555, 21.708], [1.325, 2.558, 21.904], [7.499, 2.402, 18.288], [6.532, 7.77, 20.292], [4.084, 6.301, 18.104], [9.976, 3.75, 19.051], [3.81, 0.911, 18.281], [7.768, 9.21, 18.421], [10.357, 9.557, 23.3], [4.739, 6.872, 19.903], [1.007, 7.806, 23.721], [1.001, 0.81, 23.722], [5.107, 2.558, 23.3], [8.727, 3.294, 16.26], [1.005, 4.306, 23.721], [5.787, 0.158, 17.64], [3.814, 7.809, 23.663], [1.423, 9.403, 19.432], [10.356, 2.558, 23.298], [9.248, 1.95, 19.574], [2.729, 7.863, 20.045], [3.227, 4.455, 18.42], [6.581, 9.556, 21.901], [9.104, 6.06, 21.712], [0.506, 8.736, 17.348], [6.625, 5.112, 16.986], [0.816, 0.493, 16.408], [9.462, 0.137, 15.486], [2.599, 9.814, 17.733], [8.338, 6.662, 12.521], [4.939, 5.727, 12.167], [6.644, 1.53, 15.883], [4.52, 8.555, 15.864], [6.454, 6.754, 13.013], [4.068, 10.13, 14.696], [5.972, 5.938, 9.658], [8.708, 8.852, 14.227], [5.11, 0.975, 19.905], [2.466, 0.565, 19.965], [7.566, 2.385, 11.949], [3.712, 5.666, 13.748], [6.642, 8.808, 12.886], [2.733, 7.475, 16.728], [9.153, 6.074, 18.431]]}, "structure_after_r2SCAN": {"cell_angstrom": [10.5, 10.5, 29.0], "elements": "Si Si O O Si O O Si O Si Si Si O O O O Si Si O O O O Si O O O O O Si O Si O O O O O Si O Si O Si O O O O O O O O O Si O Si Si Si Si O Si O O O O O Si Si O O O O O O Si O O O O O O Hf O O O O O Hf O O Hf O Hf O O Hf O O O Hf Hf O Hf Hf O O Hf O O O O Hf Hf O Hf Hf Hf O O O O Hf O O O O O O O Hf O Hf Hf O O Hf O O O O Hf Hf Hf O Hf O O O O Th O O O O Th O Mg Mg O Th O O Mg Mg O Th O", "tags": "10011110111001011101001010100101101010011100011111101000111000010011101011221221211222222111112112122221121222212121111222111111212221212121112211111111111111111111", "positions_angstrom": [[6.576, 4.945, 15.265], [10.06, 7.42, 6.374], [2.42, 7.739, 7.512], [3.33, 8.285, 9.975], [10.482, 3.379, 10.98], [0.673, 3.496, 9.51], [6.694, 4.036, 10.831], [6.4, 3.985, 6.92], [8.033, 4.86, 14.477], [1.444, 3.165, 13.505], [9.085, 3.609, 14.59], [7.18, 6.887, 6.068], [9.618, 8.591, 7.426], [5.706, 3.53, 15.052], [2.889, 2.609, 8.436], [0.548, 9.576, 9.888], [9.418, 6.199, 11.319], [7.347, 4.993, 9.549], [6.654, 5.325, 5.978], [10.475, 7.346, 10.949], [2.307, 5.9, 5.716], [6.117, 7.909, 5.337], [5.294, 5.026, 10.77], [0.992, 3.598, 6.91], [4.103, 4.188, 10.108], [8.722, 7.001, 5.508], [2.875, 7.148, 14.196], [6.251, 1.048, 8.484], [8.091, 9.01, 7.79], [1.816, 8.744, 12.178], [3.432, 8.661, 8.362], [2.587, 0.384, 10.646], [1.095, 2.71, 12.008], [0.709, 1.144, 8.358], [10.615, 3.882, 14.145], [4.889, 4.062, 7.49], [1.834, 8.32, 13.771], [2.571, 5.163, 8.191], [4.986, 8.916, 5.962], [9.807, 9.614, 12.242], [1.598, 0.138, 9.318], [9.132, 2.582, 10.869], [0.806, 8.001, 5.47], [0.138, 6.085, 7.135], [6.625, 2.439, 6.339], [5.816, 0.851, 13.637], [6.749, 0.639, 11.24], [2.33, 9.579, 14.725], [10.27, 4.866, 11.643], [8.658, 5.789, 9.914], [3.671, 9.665, 10.842], [2.778, 10.134, 8.355], [0.368, 8.856, 11.326], [1.266, 2.675, 8.245], [3.678, 4.028, 8.556], [6.469, 0.862, 6.859], [4.357, 9.779, 12.338], [5.979, 10.261, 12.488], [8.277, 7.726, 16.18], [7.447, 4.266, 8.119], [7.717, 10.283, 6.803], [4.834, 8.659, 7.568], [3.55, 8.438, 5.275], [6.494, 0.025, 9.708], [1.484, 5.181, 6.965], [7.299, 7.582, 7.553], [1.871, 1.97, 14.566], [7.686, 9.504, 9.295], [0.385, 7.853, 14.264], [5.354, 0.035, 5.934], [5.062, 9.898, 9.983], [2.321, 7.546, 5.897], [7.802, 4.18, 19.866], [8.051, 0.8, 20.019], [4.173, 4.34, 23.502], [6.618, 7.834, 23.55], [5.787, 6.161, 14.577], [6.938, 6.082, 21.738], [8.055, 0.834, 22.018], [7.168, 9.94, 15.28], [4.217, 6.079, 21.542], [2.395, 4.507, 19.886], [3.484, 4.808, 16.117], [9.472, 9.582, 21.541], [8.055, 4.333, 22.024], [9.426, 7.834, 23.499], [4.172, 0.835, 23.493], [2.806, 7.831, 22.02], [6.613, 0.83, 23.543], [8.511, 4.39, 17.872], [4.951, 2.867, 17.95], [4.453, 1.154, 15.863], [9.558, 8.028, 17.813], [2.615, 2.377, 17.236], [9.419, 0.836, 23.494], [5.28, 8.605, 18.461], [3.577, 2.959, 15.453], [10.72, 6.082, 23.127], [1.785, 5.918, 17.846], [2.806, 4.333, 22.024], [5.471, 9.58, 23.121], [6.937, 2.584, 21.736], [1.692, 9.583, 21.74], [6.51, 8.747, 16.711], [2.858, 3.974, 13.651], [6.617, 4.329, 23.553], [0.311, 7.84, 19.545], [9.465, 2.587, 21.542], [5.468, 6.081, 23.129], [2.803, 0.834, 22.022], [4.216, 2.59, 21.543], [0.724, 5.731, 19.467], [8.058, 7.832, 22.023], [6.156, 2.949, 19.624], [1.687, 6.082, 21.733], [8.283, 2.395, 13.851], [10.734, 0.566, 18.645], [5.154, 4.726, 19.595], [6.614, 9.794, 19.535], [9.424, 4.34, 23.499], [4.219, 9.58, 21.537], [1.686, 2.583, 21.732], [7.827, 2.412, 18.158], [6.818, 7.794, 20.133], [4.392, 6.329, 17.905], [10.3, 3.788, 18.952], [4.111, 0.947, 18.13], [8.069, 9.224, 18.263], [10.718, 9.582, 23.129], [5.037, 6.892, 19.71], [1.368, 7.83, 23.549], [1.362, 0.834, 23.551], [5.468, 2.583, 23.128], [9.099, 3.253, 16.185], [1.366, 4.33, 23.55], [6.102, 0.183, 17.511], [4.175, 7.833, 23.492], [1.717, 9.452, 19.299], [10.717, 2.583, 23.126], [9.561, 1.971, 19.405], [3.028, 7.883, 19.867], [3.533, 4.474, 18.201], [6.942, 9.581, 21.73], [9.465, 6.084, 21.541], [0.793, 8.739, 17.155], [6.927, 5.058, 16.849], [1.058, 0.505, 16.26], [9.724, 0.062, 15.363], [2.861, 9.874, 17.594], [8.379, 6.728, 12.428], [4.987, 5.787, 12.115], [6.941, 1.548, 15.801], [4.789, 8.587, 15.713], [6.481, 6.899, 12.834], [4.255, 10.155, 14.594], [6.011, 5.963, 9.627], [8.889, 8.806, 14.093], [5.426, 1.01, 19.742], [2.77, 0.605, 19.824], [7.642, 2.391, 11.955], [3.951, 5.604, 13.819], [6.735, 8.881, 12.765], [3.001, 7.534, 16.597], [9.504, 6.089, 18.211]]}, "run_times": ["melt and quench of 2 cells with the learned potential PET-MAD, 64 runs (164 atoms): 2,047 to 6,307 s each on 4 vCPUs (AMD EPYC, Intel Xeon).", "r²SCAN relaxation, 128 runs (164 atoms): 174 to 1,179 s each on 16 vCPUs (AMD EPYC, Intel Xeon).", "HSE06 single point, 4 runs (164 atoms): 700 to 747 s each on 16 vCPUs (AMD EPYC)."]}